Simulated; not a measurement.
{"material": "amorphous SiO₂/largely crystalline HfO₂ with an oxide layer of 75% Ho and 25% Gd", "family": "dipole layers between amorphous silica and largely crystalline hafnia", "design": {"dopant": "Ho", "codopant": "Gd", "share": 25}, "added_cations_1e14_per_cm2": {"Gd": 1.81, "Ho": 5.44}, "method": "Learned potentials made this structure. NEP89 quenched the two films, and PET-MAD relaxed them, and then, with every mass set to 25 u, melted the middle of the stack at 5000 K, held it at 3200 K for 4.5 ps, cooled it to 1400 K in 9 ps and then to 100 K, and relaxed it. r²SCAN in VASP at 420 eV (PAW, Γ point, dipole correction) then relaxed it for up to 12 steps, towards 0.12 eV/Å. Atoms tagged 0 stayed where the potentials put them, and those tagged 2 moved as one body. A threshold shift is the vacuum step of a blank, which is the same stack with a layer of HfO₂, less this stack's. The learned potential is poor for open 4f shells, so it melted Y in place of Gd, and only the DFT relaxation tells the two apart. There Gd is trivalent, with its 4f electrons held in the core, so their levels are left out of the gap. The learned potential is poor for open 4f shells, so it melted Y in place of Ho, and only the DFT relaxation tells the two apart. There Ho is trivalent, with its 4f electrons held in the core, so their levels are left out of the gap. Our DFT code has no PAW file of Eu, Gd or Yb with 4f in the core, so VASP calculated these cells. The undoped ones are our DFT code's.", "check_against_measurements": "This method missed its check: for six elements, differences between mean shifts were 0.32 V off, where 0.25 was allowed and predicting no change gives 0.44. That supports a large change's direction, and not its size. The other quantities are unchecked. Measured with Gd alone, in other stacks: about −0.35 V from a cap of unknown dose, though +0.11 V without the gate's silicon overlayer (Caraveo-Frescas et al., Applied Physics Letters, 2012). No measured shift was compared for Ho.", "limits": "There is no silicon channel, gate metal or fixed charge, and the layer was put at the interface by hand. The potentials have no explicit long-range electrostatics. PET-MAD's energies favour large dipoles more than r²SCAN's do, so it probably exaggerates differences between layers. The slab's free faces can set its gap. The melt's height is fixed by an assumed volume for each oxide, which the added thickness mostly repeats.", "note": "This is one small glass. Its step scatters from glass to glass by 0.6 to 1.2 V, depending on the layer, so only the mean of many is a prediction. A state's shares are of its weight inside VASP's PAW spheres, and another division would give other shares.", "caution": "Some of these results are doubtful; see the notes after them.", "zero_of_the_shifts": "The blank only adds HfO₂ to HfO₂, which should shift nothing, yet its vacuum step lies 0.26 ± 0.05 V from that of the stack with no layer, for an unknown cause. So the zero of these shifts is unsure by about that much, and those from the blank were mostly more negative than the measured ones. This layer's mean shift is negative from the blank and positive from the stack with no layer, so the calculation doesn't show which way it moves a threshold.", "threshold_shift_of_all_cells_V": {"mean": -0.245, "standard_error": 0.076, "cells": 127, "mean_from_the_stack_with_no_layer": 0.015}, "r2SCAN": {"vacuum_step_hafnia_less_silica_eV": -1.288, "slab_gap_eV": 4.151, "highest_filled_state_shares": {"Si": 0.0, "O": 0.9, "Hf": 0.02, "Gd": 0.01, "Ho": 0.06}, "lowest_empty_state_shares": {"Si": 0.0, "O": 0.14, "Hf": 0.86, "Gd": 0.0, "Ho": 0.0}, "threshold_shift_V": -0.687, "largest_force_left_eV_per_angstrom": 0.104, "dopants": {"Gd": {"effective_coordination_number": 5.05, "oxygen_bond_angstrom": 2.252, "share_of_its_oxygens_on_Si": 0.36, "share_of_its_oxygens_on_Hf": 0.64}, "Ho": {"effective_coordination_number": 5.6, "oxygen_bond_angstrom": 2.254, "share_of_its_oxygens_on_Si": 0.39, "share_of_its_oxygens_on_Hf": 0.64}}, "Si_O_Si_bridges": 42, "oxygens_on_one_Si": 12, "O_O_bonds": 0}, "structure_from_the_learned_potentials": {"cell_angstrom": [10.5, 10.5, 29.0], "elements": "Si Si O O O Si O Si Si O O Si O O Si O O O O O O Si O O Si Si Si Si O O O Si O O O O Si O Si O O O O O Si O O O Si O O Si O Si O O Si O O O Si O Si O O O O O Si O Si O O O O Hf O Hf O Hf O O Hf O Hf Hf O O Hf O O O Hf O Hf O Hf O O O Hf O Hf O Hf Hf O Hf O O O O O O O O O O O O Hf O O O O Hf Hf O O Hf O O O Hf Hf Hf O Hf O O Hf O O O O Gd O O O O O Ho Ho Ho O Gd Ho O Ho O Ho O O O", "tags": "01101100010001111011011010111101100111011111110010010011101000001100010021211111222212222112121221111122111221211121212122121212122221222111221111111111111111111111", "positions_angstrom": [[5.265, 9.789, 6.182], [7.549, 5.772, 9.239], [2.222, 6.657, 12.158], [4.364, 3.748, 6.587], [8.616, 5.285, 10.359], [1.547, 5.233, 12.488], [2.082, 4.79, 7.238], [4.171, 7.804, 8.196], [0.012, 1.104, 6.909], [4.105, 0.893, 11.856], [4.382, 6.175, 7.915], [0.307, 8.926, 5.918], [2.952, 1.602, 7.392], [1.187, 8.479, 13.92], [8.322, 9.415, 10.802], [8.764, 9.433, 15.336], [5.027, 5.441, 12.832], [5.263, 8.869, 7.56], [9.61, 2.853, 10.702], [8.539, 9.14, 12.397], [6.665, 4.502, 8.708], [5.762, 8.025, 10.589], [1.817, 2.938, 9.123], [0.81, 10.486, 6.021], [2.413, 8.013, 13.038], [8.231, 9.89, 6.155], [10.099, 2.021, 16.323], [5.144, 6.919, 13.393], [2.808, 4.084, 12.554], [8.713, 0.461, 10.528], [0.596, 0.721, 8.407], [4.696, 1.339, 13.272], [0.821, 5.185, 13.912], [3.448, 6.298, 5.546], [4.139, 8.991, 5.256], [6.265, 7.065, 14.558], [2.625, 0.21, 11.567], [7.032, 2.535, 10.616], [2.056, 1.378, 8.725], [1.366, 0.732, 12.417], [9.146, 8.404, 9.773], [0.031, 3.497, 15.782], [6.526, 6.717, 10.058], [5.997, 0.65, 13.918], [9.942, 4.358, 10.276], [5.151, 2.928, 13.122], [1.498, 8.148, 5.127], [10.365, 4.466, 8.714], [8.424, 1.893, 11.249], [6.758, 9.815, 5.496], [2.825, 8.132, 7.337], [5.995, 3.32, 9.653], [8.307, 6.558, 8.007], [2.994, 7.885, 5.73], [4.342, 8.063, 9.787], [2.598, 0.466, 9.941], [4.432, 4.083, 12.212], [8.932, 0.849, 6.546], [2.881, 9.135, 11.969], [9.318, 9.075, 5.228], [3.603, 5.219, 6.807], [0.397, 2.699, 6.799], [4.455, 2.186, 7.194], [5.073, 0.924, 6.357], [4.835, 3.934, 10.66], [0.602, 4.889, 11.247], [5.297, 2.321, 8.593], [10.45, 8.149, 7.336], [1.056, 3.74, 7.907], [6.723, 9.295, 10.423], [9.045, 8.014, 8.166], [8.076, 9.159, 7.588], [2.092, 5.723, 23.814], [5.516, 5.117, 16.422], [9.088, 5.723, 23.81], [5.676, 8.775, 18.232], [5.708, 7.287, 19.901], [3.95, 6.038, 19.764], [2.478, 1.979, 16.563], [7.51, 0.588, 19.792], [9.081, 2.914, 23.87], [2.087, 0.472, 23.82], [0.339, 1.764, 23.448], [0.343, 0.511, 21.864], [0.462, 5.504, 15.97], [9.094, 9.602, 22.35], [9.093, 0.474, 23.821], [0.338, 3.237, 22.061], [3.84, 7.013, 23.446], [1.54, 7.126, 16.877], [1.958, 7.106, 19.723], [5.589, 8.163, 23.873], [7.372, 6.13, 19.603], [5.585, 0.472, 23.806], [2.116, 8.512, 18.336], [7.348, 0.505, 21.863], [2.091, 4.35, 22.342], [9.042, 4.582, 20.197], [2.075, 4.631, 20.233], [3.648, 9.962, 18.139], [8.905, 3.23, 18.605], [5.57, 10.15, 20.073], [9.085, 4.348, 22.344], [7.326, 5.759, 21.864], [0.328, 5.851, 19.774], [3.637, 0.682, 19.788], [4.319, 2.133, 18.608], [5.583, 4.352, 22.346], [2.092, 2.915, 23.87], [9.265, 6.6, 16.206], [2.09, 8.165, 23.872], [0.198, 4.719, 18.078], [2.067, 9.751, 20.192], [1.929, 1.76, 19.799], [7.344, 8.483, 22.061], [9.124, 9.852, 20.267], [5.585, 5.721, 23.824], [9.223, 7.05, 19.346], [3.828, 0.503, 21.858], [7.841, 4.535, 14.769], [5.59, 9.594, 22.343], [5.582, 2.913, 23.87], [7.052, 7.32, 17.712], [3.841, 8.479, 22.053], [0.216, 1.084, 15.182], [3.835, 1.763, 23.44], [5.615, 3.635, 17.956], [3.837, 3.227, 22.045], [3.82, 4.792, 18.215], [7.339, 7.012, 23.448], [0.343, 8.483, 22.051], [0.344, 5.76, 21.859], [7.332, 3.233, 22.051], [0.302, 0.514, 19.679], [0.343, 7.016, 23.442], [2.091, 9.601, 22.344], [3.844, 5.756, 21.862], [7.329, 5.86, 16.024], [5.649, 4.707, 20.052], [7.547, 4.755, 17.972], [7.335, 1.766, 23.442], [9.095, 8.163, 23.873], [5.752, 2.465, 16.32], [7.047, 2.387, 18.923], [3.973, 7.447, 18.102], [6.934, 9.24, 14.392], [2.353, 4.628, 15.953], [7.423, 9.902, 18.211], [0.415, 9.606, 18.131], [8.448, 1.758, 12.856], [5.541, 7.952, 12.218], [1.885, 2.714, 14.66], [9.047, 8.546, 17.41], [7.306, 2.536, 14.671], [9.221, 1.829, 19.999], [3.677, 6.22, 16.298], [2.132, 3.311, 18.21], [5.536, 9.362, 16.284], [10.249, 10.084, 13.631], [0.065, 1.939, 17.912], [4.323, 0.868, 16.405], [3.72, 7.469, 14.043], [8.507, 2.145, 16.557], [3.524, 1.235, 14.353]]}, "structure_after_r2SCAN": {"cell_angstrom": [10.5, 10.5, 29.0], "elements": "Si Si O O O Si O Si Si O O Si O O Si O O O O O O Si O O Si Si Si Si O O O Si O O O O Si O Si O O O O O Si O O O Si O O Si O Si O O Si O O O Si O Si O O O O O Si O Si O O O O Hf O Hf O Hf O O Hf O Hf Hf O O Hf O O O Hf O Hf O Hf O O O Hf O Hf O Hf Hf O Hf O O O O O O O O O O O O Hf O O O O Hf Hf O O Hf O O O Hf Hf Hf O Hf O O Hf O O O O Gd O O O O O Ho Ho Ho O Gd Ho O Ho O Ho O O O", "tags": "01101100010001111011011010111101100111011111110010010011101000001100010021211111222212222112121221111122111221211121212122121212122221222111221111111111111111111111", "positions_angstrom": [[5.265, 9.789, 6.182], [7.537, 5.781, 9.228], [2.317, 6.84, 11.894], [4.364, 3.748, 6.587], [8.595, 5.307, 10.362], [1.605, 5.447, 12.309], [2.082, 4.79, 7.238], [4.171, 7.804, 8.196], [0.012, 1.104, 6.909], [4.198, 1.137, 11.619], [4.382, 6.175, 7.915], [0.307, 8.926, 5.918], [2.952, 1.602, 7.392], [1.22, 8.612, 13.678], [8.353, 9.478, 10.672], [8.892, 9.515, 15.096], [5.064, 5.597, 12.644], [5.263, 8.869, 7.56], [9.66, 2.914, 10.709], [8.564, 9.21, 12.254], [6.665, 4.502, 8.708], [5.803, 8.115, 10.49], [1.819, 2.936, 9.125], [0.81, 10.486, 6.021], [2.484, 8.149, 12.861], [8.231, 9.89, 6.155], [10.198, 2.108, 16.0], [5.196, 7.055, 13.239], [2.823, 4.261, 12.438], [8.763, 0.515, 10.365], [0.596, 0.721, 8.407], [4.814, 1.462, 13.059], [0.85, 5.569, 13.7], [3.448, 6.298, 5.546], [4.139, 8.991, 5.256], [6.301, 7.146, 14.41], [2.742, 0.358, 11.487], [7.063, 2.556, 10.615], [2.056, 1.378, 8.725], [1.505, 0.937, 12.338], [9.2, 8.414, 9.746], [0.109, 3.546, 15.355], [6.53, 6.767, 10.013], [6.157, 0.78, 13.584], [9.942, 4.418, 10.262], [5.144, 3.09, 13.062], [1.498, 8.148, 5.127], [10.365, 4.466, 8.714], [8.488, 1.906, 11.166], [6.758, 9.815, 5.496], [2.825, 8.132, 7.337], [6.01, 3.316, 9.636], [8.307, 6.558, 8.007], [2.994, 7.885, 5.73], [4.343, 8.099, 9.776], [2.634, 0.426, 9.865], [4.444, 4.219, 12.113], [8.932, 0.849, 6.546], [3.076, 9.325, 11.934], [9.318, 9.075, 5.228], [3.603, 5.219, 6.807], [0.397, 2.699, 6.799], [4.455, 2.186, 7.194], [5.073, 0.924, 6.357], [4.845, 3.983, 10.582], [0.638, 5.021, 11.127], [5.297, 2.321, 8.593], [10.45, 8.149, 7.336], [1.056, 3.74, 7.907], [6.767, 9.369, 10.246], [9.045, 8.014, 8.166], [8.076, 9.159, 7.588], [2.185, 5.795, 23.414], [5.63, 5.122, 16.136], [9.181, 5.794, 23.41], [5.77, 8.837, 17.9], [5.79, 7.337, 19.553], [4.032, 6.12, 19.394], [2.577, 2.007, 16.266], [7.605, 0.651, 19.411], [9.174, 2.985, 23.47], [2.18, 0.544, 23.42], [0.432, 1.836, 23.048], [0.436, 0.582, 21.464], [0.528, 5.564, 15.691], [9.188, 9.674, 21.95], [9.186, 0.546, 23.421], [0.431, 3.309, 21.661], [3.933, 7.084, 23.046], [1.602, 7.149, 16.601], [2.05, 7.17, 19.372], [5.682, 8.234, 23.473], [7.463, 6.196, 19.248], [5.678, 0.544, 23.406], [2.206, 8.575, 17.99], [7.441, 0.577, 21.463], [2.184, 4.422, 21.942], [9.148, 4.648, 19.836], [2.148, 4.694, 19.853], [3.729, 10.018, 17.796], [9.002, 3.3, 18.275], [5.661, 10.209, 19.69], [9.178, 4.42, 21.944], [7.419, 5.831, 21.464], [0.427, 5.912, 19.4], [3.712, 0.742, 19.42], [4.41, 2.204, 18.282], [5.676, 4.424, 21.946], [2.185, 2.986, 23.47], [9.334, 6.649, 15.937], [2.183, 8.236, 23.472], [0.27, 4.745, 17.736], [2.157, 9.812, 19.819], [2.023, 1.809, 19.418], [7.437, 8.555, 21.661], [9.222, 9.918, 19.873], [5.678, 5.792, 23.424], [9.316, 7.095, 18.995], [3.921, 0.575, 21.458], [7.894, 4.618, 14.425], [5.684, 9.666, 21.943], [5.676, 2.984, 23.47], [7.131, 7.377, 17.39], [3.934, 8.551, 21.653], [0.341, 1.107, 14.943], [3.928, 1.835, 23.04], [5.708, 3.69, 17.656], [3.93, 3.299, 21.645], [3.896, 4.85, 17.883], [7.432, 7.084, 23.048], [0.436, 8.555, 21.651], [0.437, 5.832, 21.459], [7.426, 3.304, 21.651], [0.393, 0.585, 19.298], [0.436, 7.088, 23.042], [2.185, 9.672, 21.944], [3.937, 5.828, 21.462], [7.426, 5.905, 15.734], [5.746, 4.769, 19.679], [7.653, 4.812, 17.643], [7.428, 1.838, 23.042], [9.188, 8.234, 23.473], [5.866, 2.493, 16.04], [7.146, 2.449, 18.586], [4.06, 7.517, 17.763], [7.036, 9.337, 14.142], [2.398, 4.624, 15.64], [7.52, 9.947, 17.854], [0.512, 9.667, 17.775], [8.594, 1.678, 12.76], [5.644, 8.123, 12.124], [1.984, 2.639, 14.365], [9.15, 8.594, 17.113], [7.398, 2.62, 14.452], [9.313, 1.878, 19.63], [3.766, 6.22, 15.966], [2.226, 3.372, 17.863], [5.611, 9.464, 15.983], [10.284, 10.188, 13.428], [0.174, 2.042, 17.578], [4.43, 0.931, 16.15], [3.754, 7.571, 13.867], [8.61, 2.241, 16.26], [3.658, 1.188, 14.123]]}, "notes_on_the_results": {"known_limit": "Where our DFT code holds a lanthanide's 4f shell in the core, it uses pslibrary's PAW files with an added f projector. That projector was set by agreement with VASP, so a repeat in VASP isn't wholly independent. "}, "run_times": ["melt and quench of 2 cells with the learned potential PET-MAD, 64 runs (164 atoms): 2,476 to 5,236 s each on 4 vCPUs (AMD EPYC, Intel Xeon).", "r²SCAN relaxation in VASP, 128 runs (164 atoms): 1,748 to 6,874 s each on 16 vCPUs (AMD EPYC, Intel Xeon).", "HSE06 single point in VASP, 4 runs (164 atoms): 1,313 to 2,103 s each on 16 vCPUs (AMD EPYC, Intel Xeon)."]}